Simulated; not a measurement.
{"formula": "Co2Ge3Te3", "space_group": "R-3", "property": "point defect", "of": {"defect": "As on Te's site", "site": ["Te", "18f", 0.0545, 0.601, 0.6014]}, "method": {"name": "r²SCAN supercell at one k-point, searched from several starting structures in PBEsol, corrected for its size, and set against HSE06's band edges", "program": "VASP 6.6.1, with our DFT code for the band edges and the permittivity, and pydefect 0.10.1 for the correction", "known_error": "Twenty-four acceptors' levels were 0.26 eV from measured ones on average, and mostly too deep; formation energies were 0.5 eV off for Schottky and Frenkel pairs, nearly all in halides, and a like calculation of neutral oxygen vacancies was 0.8 eV off."}, "caution": "Some of these results are doubtful; see the notes after them.", "structure": {"cell": {"a": 12.328, "c": 15.104}, "sites": [["Co", "6c", 0, 0, 0.2444], ["Co", "18f", 0.0013, 0.499, 0.2472], ["Ge", "18f", 0.0052, 0.8407, 0.1609], ["Ge", "18f", 0.0509, 0.782, 0.4488], ["Te", "18f", 0.018, 0.1791, 0.3344], ["Te", "18f", 0.0545, 0.601, 0.6014]], "relaxed_in": "r²SCAN", "starting_structure": "a calculated one from the Materials Project"}, "values": {"host_band_gap_eV": 1.1, "stable_charges": [1, -1], "further_charges_may_be_stable": true, "transition_levels": [{"charges": "+1/-1", "above_valence_band_eV": 0.06, "below_conduction_band_eV": 1.04}], "formation_energy_with_fermi_level_at_valence_band_top_eV": {"+1": 0.62, "-1": 0.74}, "formation_energy_with_fermi_level_in_mid_gap_eV": 0.19, "growth_for_these_energies": {"favours_the_defect": "most", "chemical_potentials_from_elements_at_0_K_eV": {"As": -0.31, "Te": -0.25}, "in_equilibrium_with": ["elemental Ge", "solid CoAs₂ from the Materials Project", "solid CoGe (structure by analogy)"]}}, "ground_state": {"method": "r²SCAN", "program": "our DFT code", "energy_above_hull_meV_per_atom": 0, "magnetic_order": "none"}, "notes_on_the_results": {"notes": ["Charges from +1 to −1 were calculated, in a supercell of 64 atoms whose images lie 12.3 Å apart. There, at one mean-value k-point, away from Γ, VASP relaxed ten defect structures with PBEsol, and then, with r²SCAN, the best at each charge that the defect held. A relaxation stops, often at its first step in the second functional, once it is predicted to gain under 4 meV more in the first or 8 meV in the second, and that gain is counted. One that runs out of steps may have up to 50 meV left. The size correction (after Kumagai and Oba) uses a static permittivity of 30. Of two sites it is on the one that is lowest at a charge of −1, by 0.02 eV in PBEsol. Its other charges were started only there, and on another site its levels may differ.", "Aligned by the mean electrostatic potential, HSE06's valence-band top lies 0.13 eV below r²SCAN's, and its conduction-band bottom 0.28 eV above r²SCAN's, whose gap is 0.68 eV with the supercell's settings. These values leave out spin–orbit coupling, which narrows the ground state's gap by 0.02 eV. Unless it is said below, a deep level stays put while those edges move, so its depth changes by that edge's shift.", "The level (+1/−1) takes more than one electron at once, but there the charge 0 lies 0.06 eV higher by a hydrogen-like estimate, so near that a negative U isn't shown.", "At a charge of −1, it has 2 Co at 2.45 Å and 2 Ge at 2.61 to 2.73 Å, where Te had 2 Co at 2.53 Å and 2 Ge at 2.75 to 2.93 Å. At a charge of +1, it has 2 Co at 2.29 Å and 1 Ge at 2.57 Å, where Te had 2 Co at 2.53 Å and 2 Ge at 2.75 to 2.93 Å (of which 1 Ge is now 3.85 Å away), and lies 0.5 Å off the site.", "With the Fermi level less than 0.36 eV below the conduction-band bottom its energy is below zero, so it would form until it had pushed the Fermi level back.", "The level (+1/−1) lies so near the valence-band top that the charge +1 may not be stable. Only the nearest neighbours are listed, so longer bonds may be left out. HSE06 may make the gap of a non-magnetic compound of Co far too wide, as it does pyrite's by over 1 eV, so levels may lie nearer one edge or both than is given. The edges' error also passes into the formation energies of charged states, and of those with a shallow or localised carrier.", "The remaining notes are on the crystal's structure and ground state.", "Without spin–orbit coupling, a narrow gap in r²SCAN of a compound of Sb, Te, Hg or Tl can be too wide as well as too narrow."]}, "run_times": {"this_property": ["Our DFT code, HSE06 single point with band energies (32 atoms, 3×3×3 k-mesh, bands at 4 k-points): 8.6 min on 32 vCPUs (AMD EPYC).", "Our DFT code, HSE06 single point (32 atoms, 3×3×3 k-mesh): 4.8 min on 32 vCPUs (AMD EPYC).", "Our DFT code, r²SCAN single point with band energies (32 atoms, 32 k-points, bands at 4 k-points): 13 s on 16 vCPUs (AMD EPYC).", "Our DFT code, r²SCAN DFPT Γ-point phonons, permittivity and Born charges with their ground state (32 atoms, 54 k-points, further k-points of its own for the field's response): 16 min on 16 vCPUs (AMD EPYC).", "pydefect, finite-size charge corrections, 9 runs: 2 to 3 s each on 4 vCPUs (AMD EPYC), summing to 21 s.", "Its runs, timed or not, include those on the perfect crystal, and any on an element, but not those behind its hull of competing phases."]}}